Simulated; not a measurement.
{"formula": "BaSrS2", "space_group": "R-3m", "property": "electronic permittivity and Born charges", "method": {"name": "HSE06 perturbation theory, with the ions held, on the structure from r²SCAN+rVV10", "program": "dft", "known_error": "In our tests of HSE06 on 19 crystals without moments, the electronic permittivity was typically 2% from the measured one, and at worst 35% too low."}, "notes": ["The indices and the reflectance, at normal incidence, hold well below the gap and above the vibrations, and the polarisability is by Clausius and Mossotti's relation. A single permittivity is a mean over directions, and the single index and the reflectance follow from the mean electronic permittivity. The principal indices are listed lowest first, and the birefringence is their spread.", "Tensors have x along a and y in the plane of a and b, and a Born tensor is that of the atom at its site's listed position, with a row for each direction of the field.", "The structure's stability wasn't tested in HSE06.", "The remaining notes are on the crystal's structure and ground state.", "The gap in r²SCAN+rVV10 is typically 20 to 30% too narrow, by our tests."], "values": {"electronic_permittivity": 4.28, "refractive_index": 2.07, "principal_refractive_indices": [2.068, 2.068, 2.072], "birefringence": 0.004, "reflectance_below_the_gap": 0.121, "electronic_polarisability_Å3_per_formula_unit": 14.9, "electronic_permittivity_tensor": [[4.28, 0, 0], [0, 4.28, 0], [0, 0, 4.29]], "born_charges_e": [{"site": "Ba", "mean": 2.55, "tensor": [[2.53, 0, 0], [0, 2.53, 0], [0, 0, 2.6]]}, {"site": "Sr", "mean": 2.38, "tensor": [[2.39, 0, 0], [0, 2.39, 0], [0, 0, 2.36]]}, {"site": "S", "mean": -2.47, "tensor": [[-2.46, 0, 0], [0, -2.46, 0], [0, 0, -2.48]]}]}, "structure": {"cell": {"a": 4.382, "c": 21.543}, "sites": [["Ba", "3a", 0, 0, 0], ["Sr", "3b", 0, 0, 0.5], ["S", "6c", 0, 0, 0.2453]], "relaxed_in": "r²SCAN+rVV10", "starting_structure": "a calculated one from the Alexandria database"}, "ground_state": {"method": "r²SCAN+rVV10", "program": "dft", "energy_above_hull_meV_per_atom": 13, "magnetic_order": "none"}, "run_times": {"this_property": ["HSE06 single point (4 atoms, 32 k-points): 3 s on 16 vCPUs (Intel Xeon).", "HSE06 DFPT permittivity and Born charges with their ground state (4 atoms, 32 k-points, further k-points of its own for the field's response): 59 s on 16 vCPUs (Intel Xeon).", "Together these used 17 vCPU-minutes."]}}